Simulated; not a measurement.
{"what": "Modifying a surface, as before an etch: added HBr, on bare AlN(10-10)", "coverage": "2 HBr molecules in the cell, which is 2.2 per nm², or 1/3 for each (1×1) cell of the unreconstructed face", "series": "The coverage changes, through 1, 2, 3, 4, 6 and 9 in the cell.", "method": "Plane-wave PAW DFT in our DFT code, with a smooth cutoff centred on 570 eV, a Γ-centred 2×2 mesh, a dipole correction, and Gaussian smearing of 0.02 eV, extrapolated to zero. Slabs and gases were relaxed in r²SCAN+rVV10. RPBE, rev-vdW-DF2 and HSE06 are single points on the r²SCAN+rVV10 structures and lattice, and of those only rev-vdW-DF2 has dispersion. The cell keeps the untreated lattice, so a modified layer can be strained. Energies have no zero-point, thermal or spin–orbit terms, and none is a barrier. Each slab's energy had a search for lower electronic states, spin-polarised ones included (a lighter one in HSE06). Each gas is the lowest of a few shapes, in each functional's own lowest spin, which needn't be the measured ground state.", "starting_surface": "Al₄₈N₄₈, over 92.6 Å². The slab was cut from the bulk crystal, with 4 bilayers and a bare, relaxed back. The lowest 2 are held.", "search": "Basin hopping with short anneals, on the learned potentials PET-MAD-XS and PET-MAD-S (1.6), which have no spin, tried 6,124 structures, with the added atoms on the surface, in its bonds and beneath it. The lowest structures on like materials and with other added elements were also tried here, first on a learned potential. The surface's own atoms could move, but none was added or lost. A structure didn't count if a molecule had come off (but for a hydride that hydrogen bonds hold), if two like added atoms had bonded, if one lay among the held atoms, or if it stood over 6 Å above the starting top. DFT calculated 16 of them and relaxed 4, with PET-MAD-S choosing the optimiser's steps. The lowest in this cell needn't be the real surface's form, nor one that it can reach.", "known_errors": "This surface's values haven't been checked against measurements. On elemental metals, r²SCAN+rVV10 overbound 14 measured adatoms by a mean 12% of their bonds (0.41 eV), and RPBE erred by 5%. Against nine measured enthalpies of reactions among main-group gases, the bare electronic energies were off by a mean 2% (0.16 eV) in r²SCAN+rVV10, 8% in RPBE, 5% in rev-vdW-DF2 and 2% in HSE06. Against four of tungsten's fluorides, which also lack spin–orbit coupling, r²SCAN+rVV10 overbound by a mean 7% (0.9 eV). Removal energies haven't been checked against measurements, and aren't etch rates. They can jump by several eV between coverages, with how well the hole heals. Of about 1,600 whose remaining atoms another calculation also reached, a fifth were over 10% lower with the rest in its lowest known form. RPBE's removal energies can be far below the others'. In one test each on Si, TiN and HfO₂, relaxing the slabs in RPBE at its own volume raised them by 1, 5 and 19% (up to 0.65 eV), which closed under a fifth of that difference. A second search, twice as hard and from another seed, ended over 0.05 eV a cell above or below the first in 3 of 78 plain overlayers, and in 33 of 76 rebuilt layers. Those 33 differed by a median 3% of the mean reaction energy (0.04 eV), and four by over 10%. On the same structures and one k-point, VASP differed from our DFT code by a mean 0.7% in both 173 reaction energies (0.01 eV) and 100 removal energies (0.03 eV).", "lowest_structure_in_r²SCAN+rVV10": "The added atoms lie on the surface, and break none of its back bonds. Still whole: 0 of the 2 HBr.", "reaction_energies_eV (negative is downhill)": [{"reaction": "HBr(g) → HBr(surface, split or whole)", "mean_from_the_starting_surface": {"r²SCAN+rVV10": -3.72, "RPBE": -3.03, "rev-vdW-DF2": -3.45, "HSE06": -3.47}, "methods_on_its_sign": "they agree", "mean_from_1_to_2_in_the_cell": {"r²SCAN+rVV10": -3.93, "RPBE": -3.19, "rev-vdW-DF2": -3.65, "HSE06": -3.66}}], "the_modified_layer": {"about": "All in r²SCAN+rVV10, as means over each group. For the surface's own atoms, two numbers are the values before and after the modification. Bonds are judged by distance. A back bond joins two of the starting surface's atoms, other than H and terminal groups, and counts as broken once it's 25% longer or another atom has gone into it. ICOHP (more negative for a stronger covalent bond, and not a bond energy) and the bond order ICOBI come from our DFT code's own, still provisional projection, and compare only between bonds of the same elements. Bader's charges are left out where their basins are in doubt. Löwdin's depend on the projection, and show only trends.", "added_atoms": [{"atoms": "2 Br, bonded to 1 Al", "height_over_those_Å": 2.25, "Bader_charge_e": -0.81, "Löwdin_charge_e": -0.28, "Br–Al": {"length_Å": 2.314, "ICOHP_eV": -6.52, "ICOBI": 0.84}}, {"atoms": "2 H, bonded to 1 N", "height_over_those_Å": 0.98, "Bader_charge_e": 0.4, "Löwdin_charge_e": 0.32, "H–N": {"length_Å": 1.025, "ICOHP_eV": -8.5, "ICOBI": 0.82}}], "lowest_and_highest_added_atom_over_the_starting_top_Å": [0.94, 2.29], "mean_distance_to_the_nearest_like_added_atom_Å": {"Br": 4.97, "H": 4.97}, "the_surface's_atoms": [{"atoms": "2 Al, bonded to 1 Br of the added atoms", "rise_Å": 0.24, "Bader_charge_e": [2.43, 2.48], "change_of_Löwdin_charge_e": -0.15, "back_bonds_an_atom": {"before": 3.0, "kept": 3.0}, "kept_back_bonds": {"to": "N", "length_Å": [1.81, 1.875], "ICOHP_eV": [-6.41, -5.43], "ICOBI": [0.776, 0.593]}}, {"atoms": "2 N, bonded to 1 H of the added atoms", "rise_Å": -0.03, "Bader_charge_e": [-2.42, -2.09], "change_of_Löwdin_charge_e": 0.08, "back_bonds_an_atom": {"before": 3.0, "kept": 3.0}, "kept_back_bonds": {"to": "Al", "length_Å": [1.804, 1.879], "ICOHP_eV": [-6.81, -5.52], "ICOBI": [0.797, 0.578]}}], "broken_back_bonds_in_the_cell": 0}, "levels_eV": {"about": "The edges are the highest filled and lowest empty levels on the mesh, from the vacuum over the top face. The whole slab's are often states of its untreated back, so the upper half's take only levels with a third or more of their weight above about the starting slab's middle, and can jump by 1 eV or more as a level crosses that share. They are a thin slab's, which may be surface states, and aren't the bulk's ionisation energy or electron affinity.", "edges": {"r²SCAN+rVV10": {"before": {"whole_slab": [-5.83, -2.68], "upper_half": [-5.83, -2.68]}, "after": {"whole_slab": [-6.8, -3.57], "upper_half": [-6.8, -3.09]}}, "HSE06": {"before": {"whole_slab": [-6.3, -2.43], "upper_half": [-6.3, -2.43]}, "after": {"whole_slab": [-7.32, -3.38], "upper_half": [-7.32, -2.87]}}}, "rise_of_the_vacuum_level_over_the_held_atoms'_potential": {"r²SCAN+rVV10": 0.99, "RPBE": 0.98, "rev-vdW-DF2": 0.9, "HSE06": 1.05}}, "other_structures": {"others_that_r²SCAN+rVV10_relaxed_to_within_0.01_to_0.2_eV_a_cell": 0, "some_with_other_sites_or_bonds (which needn't be the next lowest)": [{"r²SCAN+rVV10_energy_above_this_one_eV_a_cell": 0.39, "added_atoms": "2 Br bonded to 2 Al; 2 H bonded to 1 N. Broken bonds of the surface's own: 0."}, {"r²SCAN+rVV10_energy_above_this_one_eV_a_cell": 1.38, "added_atoms": "2 Br bonded to 1 Al; 2 H bonded to 1 N. Broken bonds of the surface's own: 1. New ones: 2."}]}, "structure": {"about": "Relaxed in r²SCAN+rVV10, in Cartesian Å, and without its 48 deepest atoms.", "cell": [[10.556, 0.0, 0.0], [-4.685, 8.773, 0.0], [0.0, 0.0, 28.0]], "added": ["Br 3.19 3.90 13.15", "Br 0.85 8.29 13.15", "H 4.24 1.94 11.80", "H 1.90 6.32 11.80"], "others": ["Al 5.27 0.01 10.90", "Al 2.93 4.40 10.90", "N 7.12 3.12 10.85", "N -0.68 4.59 10.85", "N 1.66 0.20 10.85", "N 4.78 7.50 10.85", "N 4.39 1.66 10.82", "N 2.05 6.05 10.82", "Al -2.19 7.43 10.68", "Al 7.95 1.56 10.68", "Al 0.15 3.04 10.68", "Al 5.60 5.95 10.68", "Al -2.33 4.37 10.11", "Al -4.67 8.76 10.11", "N -3.23 6.05 10.04", "N -0.89 1.66 10.04", "Al 5.51 2.95 10.03", "Al 0.35 5.83 10.03", "Al 2.70 1.45 10.03", "Al 3.17 7.34 10.03", "N -0.48 7.53 10.01", "N 4.57 4.59 10.01", "N 1.86 3.14 10.01", "N 6.91 0.20 10.01", "N -2.07 3.88 8.22", "N -4.41 8.26 8.22", "N 5.74 2.41 8.21", "N 3.02 0.96 8.21", "N 0.68 5.34 8.21", "N 3.40 6.80 8.21", "Al 4.29 5.13 8.19", "Al -0.77 8.06 8.19", "Al 6.63 0.74 8.19", "Al 1.57 3.68 8.19", "Al -3.52 6.60 8.19", "Al -1.18 2.21 8.19", "Al 6.84 3.66 7.34", "Al -0.98 5.12 7.34", "Al 4.50 8.05 7.34", "Al 1.37 0.74 7.34", "Al 4.10 2.20 7.33", "Al 1.76 6.59 7.33", "N 5.94 5.34 7.33", "N -1.87 6.80 7.33", "N 8.29 0.95 7.33", "N 0.47 2.42 7.33", "N 0.87 8.26 7.31", "N 3.21 3.87 7.31"]}, "run_times": ["r²SCAN+rVV10 relaxation of the starting surface in our DFT code, with other functionals' single points (96 atoms): 544 s on 16 vCPUs (Intel Xeon).", "r²SCAN+rVV10 relaxations of a gas in our DFT code, with other functionals' single points (2 atoms): 320 s on 8 vCPUs (AMD EPYC).", "relaxations with the treatment undone, on the learned potential PET-MAD-S (1.6): 24 s on 16 vCPUs (Intel Xeon).", "HSE06 single points in our DFT code, from r²SCAN+rVV10's states, 2 runs (96 to 100 atoms): 525 to 941 s each on 32 vCPUs (AMD EPYC, AMD EPYC 9755).", "basin hopping on the learned potentials PET-MAD-XS and PET-MAD-S (1.6), 2 runs (100 atoms): 957 to 1,273 s each on 16 vCPUs (AMD EPYC, Intel Xeon).", "r²SCAN+rVV10 relaxations of a coverage's candidates in our DFT code, with other functionals' single points (100 atoms): 576 s on 16 vCPUs (AMD EPYC).", "relaxations with a learned potential, and not DFT, 2 runs (100 atoms): 1 s each on one shared H100.", "a look for atoms to remove, on the learned potential PET-MAD-S (1.6): 9 s on 16 vCPUs (Intel Xeon)."]}